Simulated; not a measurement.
{"formula": "Fr2PdP", "space_group": "Amm2", "property": "electric field gradients and quadrupole couplings", "method": {"name": "r²SCAN+rVV10", "program": "dft", "known_error": "In our tests on 74 crystals, none a known magnet or with a U, 83 quadrupole couplings lay typically 10% from the measured ones, but small ones can be far off, and in four salts with nearly degenerate d orbitals Fe's Mössbauer splittings were mostly 1.6 to 3 times too large."}, "notes": ["The gradients are for atoms at rest. Vzz is the tensor's principal value of largest size. A site's number counts its element's sites in the structure's order.", "We haven't compared a gradient at Fr1 and Fr2 with measurement, so the known error doesn't cover it.", "The gradients are those of the magnetic state, whose order, uneven filling of the orbitals or slight distortion can give a site a gradient or an asymmetry that the structure's symmetry forbids. Where it makes a site's atoms differ, the largest is given.", "The values leave out spin–orbit coupling.", "The remaining notes are on the crystal's structure and ground state.", "Nearly all the compounds of Fr from which the hull is built are copies of like elements' compounds, so a missing competing phase is likelier than usual."], "caution": "Some of these results are doubtful; see the notes after them.", "values": {"sites": {"Fr1": {"Vzz_1e21_V_per_m2": -20.4, "asymmetry": 0.46, "Vzz_axis": "at 24° to its shortest bond (to P)"}, "Fr2": {"Vzz_1e21_V_per_m2": -22.1, "asymmetry": 0.98}, "Pd": {"Vzz_1e21_V_per_m2": null}, "P1": {"Vzz_1e21_V_per_m2": -6.21, "asymmetry": 0.05}, "P2": {"Vzz_1e21_V_per_m2": -4.55, "asymmetry": 0.49}}}, "structure": {"cell": {"a": 6.876, "b": 11.159, "c": 7.426}, "sites": [["Fr", "4d", 0, 0.1691, 0], ["Fr", "4e", 0.5, 0.1743, 0.3165], ["Pd", "4c", 0.2909, 0, 0.6596], ["P", "2a", 0, 0, 0.5142], ["P", "2b", 0.5, 0, 0.9019]], "relaxed_in": "r²SCAN+rVV10", "starting_structure": "a guess, made by putting other elements into another crystal's structure, with its cell estimated from like compounds, by learned potentials and a fit to DFT's volumes"}, "ground_state": {"method": "r²SCAN+rVV10", "program": "dft", "energy_above_hull_meV_per_atom": 13, "magnetic_order": "antiferromagnetic"}, "notes_on_the_results": {"notes": ["In 10²¹ V/m², Vzz comes out as −14.2 (asymmetry 0.14) at Pd. That isn't given as a value, since it's what is left of large parts that cancel, on which our codes have disagreed.", "At P1 and P2, a coarser mesh of k-points may change the gradient by up to a quarter, or by 0.04 × 10²¹ V/m² where it is small.", "Where the asymmetry is near 1, Vzz's sign and axis say little.", "The remaining notes are on the crystal's structure and ground state.", "DFT often gives a metal weak moments that the real one lacks, so this one's may not be real."]}, "run_times": {"this_property": ["r²SCAN+rVV10 single point with electric field gradients, 2 runs (16 atoms, spin-polarised): 2.2 min (168 k-points) and 2.7 min (336 k-points) on 16 vCPUs (Intel Xeon)."]}}